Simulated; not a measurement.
{"formula": "Sr2YCu2FeO7", "space_group": "Ima2", "property": "surface energy and band edges", "of": {"face": "(3 0 1)", "terminations": ["Cu (out of CuFe), with SrO2 at 1.00 Å, Y (out of YO) at 1.26 Å, 3 O (out of SrO3) at 1.50 Å, CuFe at 2.17 Å and Cu at 2.52 Å beneath it as cut", "Sr (out of SrO3), with O (out of YO) at 0.23 Å, O at 0.87 Å, Cu at 1.15 Å, Fe (out of CuFe) at 1.52 Å, SrO3 at 2.18 Å and YO at 2.42 Å beneath it as cut"]}, "method": {"name": "r²SCAN+U (U = 2.5 eV on Fe) on a slab, with HSE06 for the band edges that are marked so", "program": "dft"}, "notes": ["The cut isn't flat, but goes round some atoms.", "The cut breaks 15.7 Sr–O (2.64 to 2.86 Å), 6.5 Cu–O (1.92 to 2.38 Å), 5.2 Y–O (2.36 to 2.43 Å) and 1.3 Fe–O (1.91 Å) bonds per nm², for the two new faces together.", "The slab's two sides differ, so its energy and stress are their means, and any pair of numbers is in the order of the terminations.", "With a U, the d or f electrons at a face may have several states, and no other was sought.", "The slab is bare and stoichiometric. A learned potential (PET-OMat) chose its cut and starting positions, from which r²SCAN+U relaxed it, with its middle held.", "The remaining notes are on the crystal's structure and ground state.", "r²SCAN binds monovalent Cu in oxides too weakly against divalent Cu and the metal, by about 0.1 eV for each Cu atom in our test against measurement. So it makes Cu₂O unstable against CuO and Cu, though the real one is stable.", "r²SCAN+U can choose the wrong magnetic order, or give one to a crystal that really has none."], "caution": "Some of these results are doubtful; see the notes after them.", "structure": {"cell": {"a": 22.99, "b": 5.452, "c": 5.377}, "sites": [["Sr", "8c", 0.1499, 0.0134, 0], ["Y", "4a", 0, 0, 0.0032], ["Cu", "8c", 0.0713, 0.5004, 0.0035], ["Fe", "4b", 0.25, 0.5669, 0.9555], ["O", "4b", 0.25, 0.6138, 0.6028], ["O", "8c", 0.0615, 0.2471, 0.251], ["O", "8c", 0.0644, 0.748, 0.2558], ["O", "8c", 0.1743, 0.0394, 0.5213]], "relaxed_in": "r²SCAN+U (U = 2.5 eV on Fe)", "starting_structure": "a calculated one from the Materials Project", "slab": {"atoms": 130, "thickness_A": 22.0, "surface_cell": {"a": 5.45, "b": 14.3, "gamma": 101.0}}}, "values": {"mean_surface_energy_J_per_m2": null, "ionisation_energy_eV": null, "electron_affinity_eV": null}, "ground_state": {"method": "r²SCAN+U", "program": "dft", "energy_above_hull_meV_per_atom": 7, "magnetic_order": "antiferromagnetic"}, "notes_on_the_results": {"notes": ["The slab, or the cell that it's set against, may not have kept the crystal's state of spins and orbitals, since the slab has under a quarter of that cell's gap. So its figures are unreliable, and none is given as a value.", "The remaining notes are on the crystal's structure and ground state.", "Learned potentials relaxed some other structures of this formula and put them higher, and DFT didn't calculate them, so one may still be lower.", "The crystal has moments on Cu, which has no U, and in our tests on such compounds the gap in r²SCAN+U was typically a third of HSE06's."], "on_the_method": {"known_error": "None applies, since it gives no value."}}, "run_times": {"this_property": ["The learned potential PET-OMat, first guess at the structure, which DFT may not use (26 atoms): 6 s on 4 vCPUs (AMD EPYC).", "The learned potential PET-OMat, screening and relaxations of candidate slabs, 9 runs: from 10 s (at most 96 atoms) to 5.7 min (at most 200 atoms, 8 faces) on 16 vCPUs, summing to 18 min.", "r²SCAN+U single point, 28 runs (spin-polarised): from 29 s (26 atoms, 88 k-points) to 37 min (104 atoms, 32 k-points, cell with vacuum) on 16 vCPUs, summing to 5.0 h.", "r²SCAN+U single point, 7 runs (spin-polarised, cell with vacuum): from 19 min (130 atoms, 40 k-points) to 31 min (156 atoms, 32 k-points) on 32 vCPUs (Intel Xeon), summing to 2.9 h.", "r²SCAN+U relaxation in a fixed cell, 6 runs (spin-polarised, cell with vacuum): from 2.7 min (104 atoms, 6 k-points, 6 steps) to 22 min (78 atoms, 21 k-points, 5 steps) on 16 vCPUs, summing to 61 min.", "r²SCAN+U relaxation in a fixed cell, 3 runs (spin-polarised, cell with vacuum): from 13 min (130 atoms, 21 k-points, 6 steps) to 21 min (156 atoms, 15 k-points, 5 steps) on 32 vCPUs (Intel Xeon), summing to 54 min.", "HSE06 single point with band energies (26 atoms, 25 k-points, bands at 6 k-points, spin-polarised): 1.9 min on 16 vCPUs (AMD EPYC).", "r²SCAN+U single point with band energies (26 atoms, 25 k-points, bands at 1 k-point, spin-polarised): 94 s on 4 vCPUs (Intel Xeon).", "r²SCAN+U single point with band energies (156 atoms, 32 k-points, bands at 17 k-points, spin-polarised, cell with vacuum): 54 min on 32 vCPUs (Intel Xeon).", "r²SCAN+U single point with band energies (26 atoms, 64 k-points, bands at 1 k-point, spin-polarised): 41 s on 16 vCPUs (Intel Xeon).", "HSE06 single point (78 atoms, 8 k-points, spin-polarised, cell with vacuum): 45 min on 16 vCPUs (Intel Xeon).", "HSE06 single point, 2 runs (spin-polarised, cell with vacuum): 14 min (78 atoms, 8 k-points) and 32 min (104 atoms, 6 k-points) on 32 vCPUs (Intel Xeon).", "Together these used 290 vCPU-hours.", "These runs were for 7 cuts of its faces together."]}}